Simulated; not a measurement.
{"formula": "K3Ca2BiO6", "space_group": "C2/m", "property": "spin–orbit splittings at the band edges", "method": {"name": "r²SCAN with spin–orbit coupling", "program": "dft", "known_error": "In our tests on 11 semiconductors with no atom heavier than tellurium, r²SCAN's split-off energies were typically 5% under the measured ones (in Carrier and Wei, arXiv:cond-mat/0403409), while its gaps are usually too narrow, and its spin splittings have had only one test against measurement (Sakano et al., arXiv:1205.3005)."}, "notes": ["The bands, and so the gap, were made self-consistent with spin–orbit coupling, with no atom moved.", "The crystal has an inversion, which with time reversal keeps every level twofold, so no band's spins are split.", "Coordinates of k are in the reciprocal axes of the conventional cell.", "The remaining notes are on the crystal's structure and ground state.", "The gap in r²SCAN is typically 20 to 30% too narrow, by our tests."], "values": {"r²SCAN_gap_without_the_coupling_eV": 2.32, "r²SCAN_gap_with_the_coupling_eV": 2.35, "valence_top_at": "near k = (0.14, 0.99, 0.31)", "conduction_bottom_at": "Γ", "valence_spin_splitting_meV": 0, "valence_spin_splitting_coefficient_α_eV_Å": 0, "conduction_spin_splitting_meV": 0, "conduction_spin_splitting_coefficient_α_eV_Å": 0}, "structure": {"cell": {"a": 5.954, "b": 10.303, "c": 6.474, "beta": 107.94}, "sites": [["K", "2a", 0, 0, 0], ["K", "4g", 0, 0.3289, 0], ["Ca", "4h", 0, 0.1665, 0.5], ["Bi", "2d", 0, 0.5, 0.5], ["O", "4i", 0.2611, 0, 0.6914], ["O", "8j", 0.2158, 0.348, 0.6907]], "relaxed_in": "r²SCAN", "starting_structure": "a calculated one from the Alexandria database"}, "ground_state": {"method": "r²SCAN", "program": "dft", "energy_above_hull_meV_per_atom": 0, "magnetic_order": "none"}, "notes_on_the_results": {"notes": ["Without the coupling, neither edge is a threefold level that lies clear of the other bands, so no split-off energy is given."]}, "run_times": {"this_property": ["r²SCAN+SOC single point with band energies (12 atoms, 60 k-points, with a search for the band edges over many further k-points): 27 s on 16 vCPUs (Intel Xeon)."]}}